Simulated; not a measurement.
{"formula": "C18H18AuN6NaO2S6", "space_group": "P-1", "property": "orbital make-up of the electronic states", "method": {"name": "r²SCAN+rVV10, with Löwdin's projections of the states", "program": "our DFT code", "known_error": "In our tests on 61 crystals, our DFT code and VASP agreed within 0.05 eV on a centre and 1 point on a share nine times in ten, but another choice of orbitals often changes a share by 10 to 60% of itself, and typically moves a centre by 0.1 eV, or by 0.3 for an early metal's d and 0.7 for a metal's p."}, "notes": ["Our DFT code projects the states on free atoms' orbitals, made orthogonal by Löwdin's method, and our own script averages over energy, so counts and shares are approximate.", "A shell's centre is the mean energy of the middle 80% of its filled states, over all its element's atoms, and its marks are the means around their 10% and 90% points. Its count includes its share of the bonds, so a formally empty shell has one too.", "What a shell has below the lowest energy that is counted, as in the 2s bands of N, O and F, is left out, so its count can be short.", "Energies are from the valence-band top, and states are counted down to −12 eV. A shell may have gaps between its marks, so its centre is a mean and needn't be a level. Weight in a distant band can pull a mark far out, and the centre too.", "The shares of the highest filled and the lowest empty state are means over any states that are degenerate with them. Those within 0.3 eV can differ, since a flatter band nearby can outweigh that state.", "The rest of the states lies in shells that aren't named, such as most elements' outer s, or in no orbital, as between the atoms. Most metals' empty p shells aren't projected on, so their neighbours' counts and shares take in part of that weight.", "These states are calculated without spin–orbit coupling, which would split Au 5d.", "The remaining notes are on the crystal's structure and ground state.", "In our tests on compounds of Rh, Ir, Pd, Pt or Au with oxygen or a halogen, the gap in r²SCAN+rVV10 was typically 30 to 50% narrower than HSE06's, which may itself be too wide."], "structure": {"cell": {"a": 8.453, "b": 8.46, "c": 9.099, "alpha": 104, "beta": 95.68, "gamma": 101.73}, "sites": [["Na", "1a", 0, 0, 0], ["Au", "1b", 0, 0, 0.5], ["C", "2i", 0.0437, 0.5334, 0.7912], ["C", "2i", 0.0563, 0.3714, 0.7274], ["C", "2i", 0.1465, 0.6268, 0.9288], ["C", "2i", 0.1667, 0.2974, 0.8034], ["C", "2i", 0.2615, 0.5539, 0.0012], ["C", "2i", 0.2701, 0.3882, 0.9371], ["C", "2i", 0.2811, 0.2238, 0.3067], ["C", "2i", 0.4382, 0.7553, 0.7415], ["C", "2i", 0.4998, 0.2987, 0.5229], ["O", "2i", 0.2195, 0.1737, 0.17], ["N", "2i", 0.1565, 0.7876, 0.004], ["N", "2i", 0.3547, 0.6601, 0.1293], ["N", "2i", 0.4405, 0.2558, 0.36], ["H", "2i", 0.04, 0.4103, 0.2651], ["H", "2i", 0.2061, 0.2461, 0.3985], ["H", "2i", 0.3541, 0.3327, 0.9932], ["H", "2i", 0.3523, 0.6333, 0.7174], ["H", "2i", 0.3695, 0.8472, 0.7232], ["H", "2i", 0.3999, 0.3132, 0.5881], ["H", "2i", 0.4045, 0.5854, 0.4424], ["H", "2i", 0.447, 0.8001, 0.4497], ["H", "2i", 0.4992, 0.793, 0.8598], ["S", "2i", 0.0629, 0.7387, 0.4507], ["S", "2i", 0.1724, 0.0866, 0.7334], ["S", "2i", 0.2994, 0.8344, 0.151]], "relaxed_in": "r²SCAN+rVV10", "starting_structure": "a measured one from the Crystallography Open Database"}, "values": {"filled_shells": {"Au 5d": {"electrons_per_atom": 9.1, "centre_eV": -5.05, "lower_mark_eV": -7.0, "upper_mark_eV": -3.2}, "C 2p": {"electrons_per_atom": 2.7, "centre_eV": -5.96, "lower_mark_eV": -9.8, "upper_mark_eV": -2.3}, "O 2p": {"electrons_per_atom": 4.7, "centre_eV": -4.08, "lower_mark_eV": -7.7, "upper_mark_eV": -1.7}, "N 2p": {"electrons_per_atom": 3.3, "centre_eV": -4.74, "lower_mark_eV": -9.0, "upper_mark_eV": -1.7}, "H 1s": {"electrons_per_atom": 0.7, "centre_eV": -6.28, "lower_mark_eV": -9.8, "upper_mark_eV": -3.3}, "S 3p": {"electrons_per_atom": 3.9, "centre_eV": -3.58, "lower_mark_eV": -7.6, "upper_mark_eV": -0.7}}, "shares_within_0.3_eV_of_the_valence_band_top_percent": {"S 3p": 67, "C 2p": 22, "Au 5d": 5, "N 2p": 3, "O 2p": 1, "the rest": 2}, "shares_within_0.3_eV_of_the_conduction_band_bottom_percent": {"S 3p": 46, "N 2p": 19, "C 2p": 17, "Au 5d": 12, "the rest": 7}, "shares_of_the_highest_filled_state_percent": {"S 3p": 68, "C 2p": 22, "Au 5d": 5, "N 2p": 3, "the rest": 1}, "shares_of_the_lowest_empty_state_percent": {"S 3p": 64, "Au 5d": 24, "C 2p": 3, "the rest": 9}}, "ground_state": {"method": "r²SCAN+rVV10", "program": "our DFT code", "energy_above_hull_meV_per_atom": 202, "magnetic_order": "none"}, "run_times": {"this_property": ["Our DFT code, r²SCAN+rVV10 single point with density of states (52 atoms, 36 k-points, 7×7×7 k-mesh for the density of states): 2.2 min on 16 vCPUs (AMD EPYC)."]}}